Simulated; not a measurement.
{"step": "Ir(CH2CHCH2)* → Ir(CH2CHCH)* + H*", "face": "IrSi(011)", "about": "Part of a network of reactions for the thermal atomic layer deposition of IrSi on itself. The slab was cut from the crystal at rev-vdW-DF2's lattice (a = 5.556, b = 3.295, c = 6.265 Å), and is 7.4 Å thick, with its lowest 50% of atoms held and Si outermost. In rev-vdW-DF2 it had the lowest surface energy, by only 1 to 3%, of 38 endings of 9 low-index faces that aren't polar, each in its smallest cell, at chemical potentials midway between those of the film's equilibria with its two neighbouring solids. In rev-vdW-DF2's tests of this slab with Cl, CO and an adatom, a finer k-mesh than the energies' moved an energy of adsorption by up to 0.03 eV (1.6%), and more held layers by 0.07 eV (4.1%), where the percentages are of those energies' mean size.", "method": "Plane-wave PAW DFT in our DFT code. rev-vdW-DF2 made the structures and vibrations, from starts that learned potentials proposed, and r²SCAN+rVV10, optB88-vdW and RPBE are single points on those structures. optB88-vdW is close kin to rev-vdW-DF2, so their agreement shows little, and RPBE has no dispersion, so it binds large fragments too weakly. A star marks what is adsorbed. Each fragment is alone in its cell on a clean face, where a film that grows is crowded and rough. Energies are electronic, with no zero-point energy unless they say so. The slab is Ir48Si48, with its lowest 48 atoms held, in a cell of 1.57 nm² by 25 Å, with a dipole correction. Its k-mesh is 2×2 shifted for structures and 2×2 shifted for energies, which are extrapolated from a Gaussian smearing of 0.2 eV. Each energy had a search for lower electronic states. rev-vdW-DF2's also tested for a magnet, and the other methods have spin only where it found one. Wavenumbers are with the slab held still, so by the reduced mass the stretch of a bond to one of its atoms is too low, by up to about half where that atom is much the lighter. Reactants and products are each at their lowest found, and apart, from runs that aren't among those timed here. Atoms count as bonded within 1.22 times the sum of their covalent radii plus 0.1 Å, and hollows of different stacking aren't told apart.", "search": "The learned potential PET-MAD began 18 scans and 40 guesses with the bonds half made, and refined the lowest, which it also tried at 24 other places. Another learned potential climbed from 32 copies of the lowest tops. DFT tried 1 of the lowest paths, and a lower one may exist. Moves between sites and conformers are taken to be faster than the step. One calculator jumped between all these structures, which is the likely cause of any warning on its trajectory's energy.", "known_errors": ["Against 15 barriers of small molecules on Ru, Rh, Ir and NiAl, derived from measurements (three are those of functionals that match molecular beams, one of them RPBE), the mean absolute error was 0.41 eV (46% of the mean size) in rev-vdW-DF2, 0.50 (55%) in r²SCAN+rVV10, 0.35 (39%) in optB88-vdW and 0.16 (18%) in RPBE. On average rev-vdW-DF2 put the 7 from the gas 0.56 eV (77%) too low, the 5 splittings on the surface 0.29 eV (31%) too low and the 3 recombinations 0.28 eV (22%) too high. In rev-vdW-DF2, 29 differences between them of over 0.2 eV (0.87 on average) were 58% off, and 86% had the right sign. So rev-vdW-DF2 missed our pass mark (0.2 eV and 25%, with differences under 50% off and 85% right in sign). RPBE met it. Trends between faces are barely tested. No measured case had a halogen, a precursor or a large ligand, or was on Mo or a silicide.", "In all 26 whole reactions that were checked against tabulated enthalpies (of metal halides, carbonyls and RuO₄), all four methods put the way from the gaseous precursor to the film too far uphill, by a mean 1.6 to 1.9 eV a molecule (47% to 57% of the mean size). Their spread doesn't show this error, and how it's shared among the steps is unknown.", "A random 162 steps were searched again on PET-MAD alone, about three times as hard and from another seed. In rev-vdW-DF2 its top was over 0.1 eV lower (about 14% of a typical barrier) in 24, and that much higher in 11. Only 10 of the lower ones were converged saddles that lead to the products, and those were at most 0.5 eV lower.", "As a test of the program alone, VASP made r²SCAN+rVV10 single points on the same structures for 1099 steps of smaller fragments without spin. Its barriers differed from our DFT code's by a mean 0.004 eV (0.6% of their mean size), and by at most 0.03."], "outcome": "The top is a saddle that was converged on DFT's forces, with a negative curvature along its mode. DFT relaxations from its two sides gave the structures before and after it. Those could stop at 0.05 eV/Å, so either may be a shelf and no true minimum.", "top_above_the_reactants_eV": {"rev-vdW-DF2": 1.46, "r²SCAN+rVV10": 1.49, "optB88-vdW": 1.56, "RPBE": 1.62, "range": "0.16 eV, 10% of their mean size (0.10 eV without RPBE)"}, "reaction_energy_eV": {"rev-vdW-DF2": 0.52, "r²SCAN+rVV10": 0.36, "optB88-vdW": 0.67, "RPBE": 0.86, "range": "0.50 eV, 83% of their mean size (0.31 eV without RPBE)", "signs": "agree"}, "rates": {"about": "By transition-state theory, at kT/h over the highest in free energy of the top and the two sides, with no tunnelling, diffusion or count of equivalent paths. Where two fragments meet, a constant is per site, and is to be multiplied by both coverages. The adsorbate's atoms vibrate harmonically on a rigid slab, with imaginary modes and those under 50 cm⁻¹ raised to that, which understates the entropy of what is loosely bound.", "°C": [200, 300, 400], "forward": {"rev-vdW-DF2_zero_point_change_to_the_top_eV": -0.16, "rev-vdW-DF2_prefactor_over_the_top_at_300_°C_per_s": "1.6e+12", "log10_rate_constant_per_s": {"rev-vdW-DF2": [-1.7, 0.8, 2.5], "r²SCAN+rVV10": [-2.0, 0.5, 2.3], "optB88-vdW": [-2.8, -0.2, 1.7], "RPBE": [-3.5, -0.7, 1.2], "range": [1.8, 1.5, 1.3], "range_without_RPBE": [1.1, 1.0, 0.8]}}, "backward": {"rev-vdW-DF2_zero_point_change_to_the_top_eV": -0.05, "rev-vdW-DF2_prefactor_over_the_top_at_300_°C_per_s": "1.3e+13", "log10_rate_constant_per_s": {"rev-vdW-DF2": [3.6, 5.3, 6.5], "r²SCAN+rVV10": [1.6, 3.7, 5.1], "optB88-vdW": [4.1, 5.7, 6.9], "RPBE": [5.5, 6.8, 7.8], "range": [3.9, 3.1, 2.7], "range_without_RPBE": [2.5, 2.0, 1.8]}}}, "in_rev-vdW-DF2": {"apart": {"Ir(CH2CHCH2)*": "Ir to 4 Ir and 2 Si", "Ir(CH2CHCH)*": "Ir to 4 Ir and 2 Si; C to 1 Ir and 1 Si", "H*": "H to 1 Ir"}, "along_the_path": {"before": {"eV_against_the_top_on_the_structures_mesh": -1.36, "parting_C2–H4_Å": 1.1, "bonded": "Ir to 4 Ir and 2 Si; C to 1 Si"}, "top": {"eV_against_the_top_on_the_structures_mesh": 0.0, "parting_C2–H4_Å": 1.45, "bonded": "Ir to 4 Ir and 2 Si; C to 1 Si"}, "after": {"eV_against_the_top_on_the_structures_mesh": -0.84, "parting_C2–H4_Å": 2.74, "bonded": "Ir to 4 Ir and 2 Si; C to 1 Si"}}, "at_the_top": {"bonds_to_the_slab_Å": {"Ir1–Si(s)": [2.4, 2.54], "Ir1–Ir(s)": [2.71, 2.77, 2.79, 3.0], "C2–Si(s)": [1.99]}, "own_bonds_Å": {"Ir1–C2": 2.33, "C2–H3": 1.1, "Ir1–H4": 1.74, "Ir1–C5": 2.12, "C2–C5": 1.48, "C5–H6": 1.09, "Ir1–C7": 2.21, "C5–C7": 1.43, "C7–H8": 1.09, "C7–H9": 1.09}, "bader_charge_e": -0.77, "bader_charges_e": {"Ir1": -0.17, "C2": -0.62, "H3": 0.07, "H4": -0.01, "C5": -0.08, "H6": 0.05, "C7": -0.1, "H8": 0.04, "H9": 0.04}, "work_function_eV": {"clean": 4.95, "with_it": 4.57}, "d_band_centre_of_the_bonded_atoms_when_clean_eV": -2.11, "largest_move_of_a_slab_atom_Å": 0.33, "wavenumbers_cm-1": "793i 82 114 125 137 199 245 363 425 551 563 623 750 859 910 926 1056 1090 1105 1167 1332 1443 1734 2934 3028 3063 3115", "structure_Å": "Ir1 0.00 0.00 0.87; C2 1.84 -0.94 1.94; H3 2.47 -0.48 2.73; H4 1.50 0.43 1.63; C5 0.52 -1.46 2.33; H6 0.24 -2.49 2.10; C7 -0.41 -0.57 2.97; H8 -1.40 -0.95 3.20; H9 -0.06 0.24 3.62; Si(s) -0.15 0.18 -1.66; Ir(s) 0.53 -2.06 -0.94; Ir(s) 0.05 2.49 -0.80; Ir(s) 2.13 0.59 -0.70; Ir(s) -2.04 -1.06 -0.67; Si(s) -1.88 1.35 0.23; Si(s) 2.73 -1.61 0.29"}}, "run_times": ["a search for a fragment's poses with the learned potential PET-MAD (105 atoms): 576 s on 16 vCPUs (AMD EPYC).", "a search for a step's saddles with the learned potential PET-MAD (105 atoms): 1,261 s on 16 vCPUs (AMD EPYC).", "rev-vdW-DF2 search for a saddle and its ends in our DFT code, with the learned potential PET-MAD choosing the steps (105 atoms): 771 s on 16 vCPUs (AMD EPYC).", "rev-vdW-DF2 relaxation of a slab in our DFT code (96 atoms): 55 s on 16 vCPUs (AMD EPYC).", "rev-vdW-DF2 single point on a slab in our DFT code, with a search for lower electronic states, 3 runs (96 to 105 atoms): 29 to 330 s each on 16 vCPUs (AMD EPYC).", "r²SCAN+rVV10 single point on a slab in our DFT code, with a search for lower electronic states, 2 runs (96 to 105 atoms): 116 to 125 s each on 16 vCPUs (AMD EPYC).", "optB88-vdW single point on a slab in our DFT code, with a search for lower electronic states, 2 runs (96 to 105 atoms): 31 to 74 s each on 16 vCPUs (AMD EPYC).", "RPBE single point on a slab in our DFT code, with a search for lower electronic states, 2 runs (96 to 105 atoms): 21 to 36 s each on 16 vCPUs (AMD EPYC).", "searches for saddles and their ends with a learned potential, and not DFT (105 atoms): 12 s on one shared H100.", "rev-vdW-DF2 force constants of an adsorbate by finite differences in our DFT code, 2 runs (105 atoms): 537 to 545 s each on 16 vCPUs (AMD EPYC)."]}